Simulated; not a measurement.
{"material": "amorphous SiO₂/largely crystalline HfO₂ with an oxide layer of 75% Ta and 25% Zr", "family": "dipole layers between amorphous silica and largely crystalline hafnia", "design": {"dopant": "Zr", "codopant": "Ta", "share": 75}, "added_cations_1e14_per_cm2": {"Ta": 5.44, "Zr": 1.81}, "method": "Learned potentials made this structure. NEP89 quenched the two films, and PET-MAD relaxed them, and then, with every mass set to 25 u, melted the middle of the stack at 5000 K, held it at 3200 K for 4.5 ps, cooled it to 1400 K in 9 ps and then to 100 K, and relaxed it. r²SCAN at 500 eV (PAW, Γ point, dipole correction) then relaxed it for up to 12 steps, towards 0.12 eV/Å. Atoms tagged 0 stayed where the potentials put them, and those tagged 2 moved as one body. The undoped stacks' and crystalline oxides' values were calculated beforehand in the DFT code, with the same PAW files. A threshold shift is the vacuum step of a blank, which is the same stack with a layer of HfO₂, less this stack's.", "check_against_measurements": "This method missed its check: for six elements, differences between mean shifts were 0.32 V off, where 0.25 was allowed and predicting no change gives 0.44. That supports a large change's direction, and not its size. The other quantities are unchecked. No measured shift was compared for Zr.", "limits": "There is no silicon channel, gate metal or fixed charge, and the layer was put at the interface by hand. The potentials have no explicit long-range electrostatics. PET-MAD's energies favour large dipoles more than r²SCAN's do, so it probably exaggerates differences between layers. The slab's free faces can set its gap. The melt's height is fixed by an assumed volume for each oxide, which the added thickness mostly repeats.", "note": "This is one small glass. Its step scatters from glass to glass by 0.6 to 1.2 V, depending on the layer, so only the mean of many is a prediction. A state's shares are as the DFT code divides it among the atoms, and another division would give other shares.", "zero_of_the_shifts": "The blank only adds HfO₂ to HfO₂, which should shift nothing, yet its vacuum step lies 0.26 ± 0.05 V from that of the stack with no layer, for an unknown cause. So the zero of these shifts is unsure by about that much, and those from the blank were mostly more negative than the measured ones. This layer's mean shift is negative from the blank and positive from the stack with no layer, so the calculation doesn't show which way it moves a threshold.", "threshold_shift_of_all_cells_V": {"mean": -0.092, "standard_error": 0.071, "cells": 126, "mean_from_the_stack_with_no_layer": 0.18}, "r2SCAN": {"vacuum_step_hafnia_less_silica_eV": -1.104, "slab_gap_eV": 3.875, "highest_filled_state_shares": {"O": 0.95, "Si": 0.0, "Hf": 0.05, "Zr": 0.0, "Ta": 0.0}, "lowest_empty_state_shares": {"O": 0.31, "Si": 0.01, "Hf": 0.01, "Zr": 0.52, "Ta": 0.15}, "threshold_shift_V": -0.126, "largest_force_left_eV_per_angstrom": 0.114, "dopants": {"Ta": {"effective_coordination_number": 4.86, "oxygen_bond_angstrom": 1.932, "share_of_its_oxygens_on_Si": 0.22, "share_of_its_oxygens_on_Hf": 0.48}, "Zr": {"effective_coordination_number": 3.93, "oxygen_bond_angstrom": 2.005, "share_of_its_oxygens_on_Si": 0.38, "share_of_its_oxygens_on_Hf": 0.12}}, "Si_O_Si_bridges": 44, "oxygens_on_one_Si": 8, "O_O_bonds": 0}, "structure_from_the_learned_potentials": {"cell_angstrom": [10.5, 10.5, 30.0], "elements": "O Si O O Si Si O O O O O Si O Si O Si O O Si O O O O Si Si O Si O Si O Si O O O Si Si O O Si O O O Si O Si O Si Si Si O O O Si Si O O O Si O O O O O O O Si O O O O O O O O O Hf Hf O O O O O O O O Hf O O O O O O O Hf O O O O O O Hf Hf O O O O Hf O Hf Hf O O O Hf Hf O O O O Hf O O O Hf O Hf O O O Hf Hf Hf O Hf O Hf O Hf Hf Hf Hf O O Hf O O O O Zr Ta O Ta Ta O O O O O O Ta Ta O O O O O O Ta Zr O O", "tags": "100000110010011000101101101111001010101110010001001100001110001000001010212211122222122112221212211112211111122111121221112122222222221111221111111111111111111111111111111", "positions_angstrom": [[8.306, 9.434, 9.841], [5.124, 1.172, 6.427], [5.323, 3.706, 8.765], [8.865, 1.651, 6.13], [7.66, 2.62, 6.649], [10.136, 1.412, 7.1], [8.028, 0.903, 12.93], [3.895, 0.234, 10.736], [8.237, 4.099, 6.396], [4.528, 6.225, 8.771], [0.445, 7.994, 12.431], [8.641, 9.618, 8.257], [7.549, 8.554, 5.405], [1.825, 8.703, 12.012], [3.484, 2.54, 11.772], [0.167, 6.698, 8.791], [8.772, 8.165, 7.555], [3.753, 8.69, 9.232], [2.93, 10.004, 9.639], [9.89, 0.076, 7.978], [9.296, 4.04, 10.317], [1.098, 0.68, 15.307], [0.75, 8.021, 7.995], [9.788, 7.099, 11.758], [0.768, 10.23, 14.062], [2.434, 0.303, 8.291], [7.313, 8.543, 10.789], [8.281, 7.671, 11.768], [2.475, 3.681, 11.224], [3.276, 4.482, 10.11], [5.025, 7.752, 8.815], [9.002, 6.321, 5.586], [5.894, 1.892, 10.537], [10.246, 2.674, 8.128], [9.406, 1.449, 12.252], [6.013, 2.256, 8.962], [0.067, 0.514, 12.846], [3.163, 4.462, 7.367], [10.212, 2.783, 9.807], [2.25, 4.833, 12.352], [6.299, 9.288, 11.795], [3.552, 1.296, 6.047], [1.809, 5.321, 7.065], [3.134, 7.738, 12.11], [9.44, 5.14, 6.615], [1.423, 5.681, 8.618], [2.34, 0.419, 6.681], [9.031, 4.299, 11.915], [8.935, 7.883, 5.946], [7.305, 10.165, 7.532], [1.701, 9.468, 10.586], [9.601, 3.002, 12.724], [4.047, 4.688, 8.759], [1.264, 8.144, 6.446], [5.156, 1.198, 8.065], [0.493, 4.634, 6.345], [6.297, 7.74, 9.82], [4.661, 1.451, 11.543], [9.559, 1.491, 10.611], [9.471, 5.82, 8.092], [0.996, 1.225, 6.275], [10.416, 8.448, 5.542], [7.485, 4.513, 12.295], [2.024, 6.709, 6.199], [6.22, 2.295, 5.937], [6.49, 9.203, 6.484], [7.465, 2.416, 8.253], [5.609, 8.139, 7.339], [10.253, 7.102, 10.231], [2.268, 9.375, 6.158], [1.19, 3.003, 10.479], [5.518, 10.246, 5.749], [4.284, 5.158, 24.545], [3.72, 0.56, 15.959], [6.768, 10.407, 22.777], [8.243, 3.407, 24.164], [7.004, 8.727, 19.091], [5.582, 8.58, 20.765], [3.045, 8.893, 20.64], [1.518, 3.404, 22.778], [4.286, 8.656, 24.542], [6.765, 3.408, 22.782], [9.491, 3.416, 22.577], [4.286, 1.657, 24.542], [0.772, 0.095, 19.297], [5.653, 5.158, 23.072], [4.244, 10.409, 22.585], [8.035, 5.102, 20.654], [7.516, 4.458, 17.461], [1.518, 6.904, 22.781], [1.844, 1.652, 24.592], [9.538, 1.659, 24.53], [8.074, 2.128, 19.445], [0.405, 5.154, 23.064], [8.459, 0.076, 15.551], [7.098, 8.658, 24.593], [1.843, 5.152, 24.594], [10.394, 1.735, 20.952], [0.249, 8.727, 20.901], [5.47, 1.609, 21.002], [1.373, 2.112, 19.513], [0.408, 8.653, 23.061], [4.24, 6.909, 22.586], [5.04, 5.168, 20.893], [8.264, 8.705, 20.672], [2.504, 3.879, 19.784], [6.881, 2.602, 17.919], [5.207, 3.087, 18.661], [5.129, 9.866, 16.818], [0.408, 1.653, 23.061], [7.099, 1.656, 24.592], [3.042, 1.495, 20.4], [6.946, 2.77, 14.697], [9.565, 10.316, 20.345], [4.352, 3.272, 20.432], [1.844, 8.655, 24.592], [10.397, 9.049, 14.747], [6.767, 6.907, 22.782], [1.521, 10.404, 22.776], [1.202, 5.308, 19.051], [2.27, 5.843, 17.433], [3.214, 9.909, 18.309], [9.537, 5.159, 24.538], [9.134, 3.531, 20.497], [9.538, 8.655, 24.533], [8.244, 6.905, 24.165], [4.238, 3.412, 22.587], [9.491, 6.908, 22.576], [7.096, 5.157, 24.595], [2.989, 3.403, 24.171], [8.245, 10.405, 24.162], [5.656, 1.656, 23.07], [9.494, 10.408, 22.576], [2.991, 10.403, 24.168], [4.551, 6.998, 18.492], [9.119, 6.766, 20.459], [2.312, 6.692, 20.001], [4.206, 6.993, 20.473], [2.99, 6.903, 24.171], [5.656, 8.657, 23.07], [4.328, 10.431, 20.333], [0.099, 5.208, 20.934], [5.719, 10.301, 18.772], [1.536, 8.578, 19.317], [5.186, 0.885, 12.963], [5.131, 7.216, 13.493], [5.482, 5.753, 16.215], [5.87, 9.77, 14.764], [6.625, 4.621, 14.058], [3.839, 6.617, 16.74], [0.014, 7.004, 18.96], [3.559, 6.003, 13.237], [7.018, 0.863, 14.584], [1.884, 1.985, 17.601], [2.16, 9.683, 13.311], [8.917, 7.521, 16.57], [10.487, 3.6, 18.948], [7.707, 6.848, 18.818], [3.783, 8.374, 16.186], [7.29, 6.28, 16.882], [9.542, 9.198, 16.483], [4.761, 4.598, 13.379], [0.854, 9.201, 17.231], [7.8, 5.829, 15.124], [6.365, 1.128, 16.56], [9.833, 5.626, 12.384], [8.755, 9.766, 18.381], [2.164, 0.33, 16.883], [4.861, 9.124, 13.071], [2.95, 6.132, 14.921], [6.471, 8.272, 17.103]]}, "structure_after_r2SCAN": {"cell_angstrom": [10.5, 10.5, 30.0], "elements": "O Si O O Si Si O O O O O Si O Si O Si O O Si O O O O Si Si O Si O Si O Si O O O Si Si O O Si O O O Si O Si O Si Si Si O O O Si Si O O O Si O O O O O O O Si O O O O O O O O O Hf Hf O O O O O O O O Hf O O O O O O O Hf O O O O O O Hf Hf O O O O Hf O Hf Hf O O O Hf Hf O O O O Hf O O O Hf O Hf O O O Hf Hf Hf O Hf O Hf O Hf Hf Hf Hf O O Hf O O O O Zr Ta O Ta Ta O O O O O O Ta Ta O O O O O O Ta Zr O O", "tags": "100000110010011000101101101111001010101110010001001100001110001000001010212211122222122112221212211112211111122111121221112122222222221111221111111111111111111111111111111", "positions_angstrom": [[8.277, 9.473, 9.839], [5.124, 1.172, 6.427], [5.323, 3.706, 8.765], [8.865, 1.651, 6.13], [7.66, 2.62, 6.649], [10.136, 1.412, 7.1], [7.775, 1.144, 12.78], [3.876, 0.258, 10.707], [8.237, 4.099, 6.396], [4.528, 6.225, 8.771], [0.442, 8.0, 12.424], [8.641, 9.618, 8.257], [7.549, 8.554, 5.405], [1.76, 8.827, 12.047], [3.366, 2.531, 11.72], [0.167, 6.698, 8.791], [8.772, 8.165, 7.555], [3.753, 8.69, 9.232], [2.921, 10.0, 9.633], [9.89, 0.076, 7.978], [9.303, 4.197, 10.242], [0.678, 0.976, 15.067], [0.75, 8.021, 7.995], [9.759, 7.16, 11.746], [0.455, 10.421, 13.877], [2.434, 0.303, 8.291], [7.278, 8.609, 10.802], [8.263, 7.756, 11.774], [2.371, 3.662, 11.152], [3.244, 4.467, 10.09], [5.025, 7.752, 8.815], [9.002, 6.321, 5.586], [5.85, 1.916, 10.534], [10.246, 2.674, 8.128], [9.164, 1.596, 12.112], [6.013, 2.256, 8.962], [-0.191, 0.584, 12.572], [3.163, 4.462, 7.367], [10.117, 2.867, 9.761], [2.054, 4.844, 12.229], [6.262, 9.334, 11.83], [3.552, 1.296, 6.047], [1.809, 5.321, 7.065], [3.107, 7.906, 12.238], [9.44, 5.14, 6.615], [1.423, 5.681, 8.618], [2.34, 0.419, 6.681], [8.943, 4.432, 11.825], [8.935, 7.883, 5.946], [7.305, 10.165, 7.532], [1.683, 9.482, 10.567], [9.454, 3.116, 12.623], [4.047, 4.688, 8.759], [1.264, 8.144, 6.446], [5.156, 1.198, 8.065], [0.493, 4.634, 6.345], [6.274, 7.774, 9.844], [4.587, 1.495, 11.505], [9.299, 1.645, 10.478], [9.471, 5.82, 8.092], [0.996, 1.225, 6.275], [10.416, 8.448, 5.542], [7.382, 4.722, 12.091], [2.024, 6.709, 6.199], [6.22, 2.295, 5.937], [6.49, 9.203, 6.484], [7.465, 2.416, 8.253], [5.609, 8.139, 7.339], [10.216, 7.129, 10.214], [2.268, 9.375, 6.158], [1.106, 2.964, 10.427], [5.518, 10.246, 5.749], [3.931, 5.586, 24.293], [3.355, 0.84, 15.642], [6.415, 10.834, 22.526], [7.89, 3.835, 23.912], [6.68, 9.159, 18.884], [5.243, 9.005, 20.542], [2.712, 9.322, 20.349], [1.165, 3.832, 22.527], [3.933, 9.084, 24.29], [6.412, 3.836, 22.53], [9.138, 3.843, 22.325], [3.933, 2.084, 24.29], [0.464, 0.503, 19.027], [5.3, 5.586, 22.82], [3.891, 10.837, 22.333], [7.714, 5.518, 20.454], [7.27, 4.835, 17.323], [1.166, 7.331, 22.529], [1.491, 2.08, 24.34], [9.185, 2.087, 24.279], [7.721, 2.539, 19.187], [0.052, 5.582, 22.812], [8.155, 0.463, 15.391], [6.745, 9.086, 24.341], [1.49, 5.579, 24.342], [10.072, 2.161, 20.684], [-0.073, 9.143, 20.644], [5.136, 2.04, 20.754], [1.044, 2.53, 19.216], [0.055, 9.081, 22.809], [3.887, 7.337, 22.334], [4.688, 5.594, 20.63], [7.935, 9.145, 20.467], [2.181, 4.292, 19.483], [6.558, 2.985, 17.648], [4.906, 3.508, 18.402], [4.767, 10.213, 16.602], [0.056, 2.081, 22.809], [6.746, 2.084, 24.34], [2.728, 1.908, 20.079], [6.758, 3.147, 14.505], [9.255, 10.733, 20.096], [4.02, 3.701, 20.162], [1.491, 9.083, 24.34], [10.034, 9.275, 14.537], [6.414, 7.334, 22.53], [1.168, 10.832, 22.524], [0.852, 5.727, 18.806], [1.866, 6.378, 17.19], [2.885, 10.191, 17.939], [9.184, 5.587, 24.286], [8.795, 3.946, 20.235], [9.186, 9.083, 24.281], [7.891, 7.333, 23.913], [3.886, 3.84, 22.335], [9.138, 7.336, 22.324], [6.744, 5.584, 24.343], [2.636, 3.831, 23.919], [7.892, 10.833, 23.91], [5.303, 2.084, 22.818], [9.141, 10.835, 22.324], [2.638, 10.831, 23.916], [4.122, 7.489, 18.246], [8.786, 7.192, 20.234], [1.958, 7.086, 19.794], [3.845, 7.423, 20.237], [2.637, 7.331, 23.919], [5.304, 9.085, 22.818], [4.013, 10.858, 20.116], [-0.237, 5.62, 20.676], [5.367, 10.717, 18.543], [1.205, 8.962, 19.044], [5.113, 1.043, 12.96], [5.186, 7.021, 13.318], [5.173, 6.071, 16.162], [5.742, 9.937, 14.694], [6.424, 5.021, 13.785], [3.518, 6.984, 16.51], [-0.339, 7.42, 18.716], [3.377, 5.975, 13.083], [6.683, 1.243, 14.376], [1.582, 2.378, 17.316], [1.902, 9.892, 13.273], [8.53, 7.921, 16.403], [10.154, 4.013, 18.684], [7.352, 7.262, 18.655], [3.609, 8.631, 15.66], [6.968, 6.636, 16.737], [9.195, 9.582, 16.265], [4.529, 4.556, 13.262], [0.52, 9.585, 16.988], [7.503, 6.161, 14.979], [5.954, 1.487, 16.294], [9.767, 5.7, 12.392], [8.432, 10.179, 18.174], [1.815, 0.706, 16.611], [4.905, 8.991, 13.178], [2.769, 6.169, 14.743], [6.095, 8.625, 16.956]]}, "run_times": ["melt and quench of 2 cells with the learned potential PET-MAD, 64 runs (171 atoms): 2,105 to 7,622 s each on 4 vCPUs (AMD EPYC, Intel Xeon).", "r²SCAN relaxation, 127 runs (171 atoms): 131 to 678 s each on 16 vCPUs (AMD EPYC, Intel Xeon).", "HSE06 single point, 4 runs (171 atoms): 549 to 724 s each on 16 vCPUs (AMD EPYC)."]}